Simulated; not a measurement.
{"formula": "Li4As2O7", "space_group": "P-1", "property": "infrared spectrum", "method": {"name": "r²SCAN, from the harmonic vibrations at Γ and the Born charges", "program": "dft", "known_error": "In our tests of r²SCAN on 200 measured infrared and Raman lines of 41 crystals, half of the frequencies were within 1.6% and nine in ten within 7%, soft ones worst, but no intensity was compared with a measurement."}, "notes": ["By symmetry, the optical modes are 39Ag, seen in Raman spectra alone; and 36Au, seen in infrared spectra alone.", "Only a few kinds of bond are examined in naming a mode's motion, so it may also stretch others.", "The lines are at their harmonic, transverse frequencies. Stability away from Γ wasn't calculated. Intensities are areas, averaged over directions and for a mole of the formula as it's written. A relative one has the largest as 100, and is null where symmetry forbids the line. Only the main shares of the kinetic energy are given.", "The remaining notes are on the crystal's structure and ground state.", "The gap in r²SCAN is typically 20 to 30% too narrow, by our tests."], "structure": {"cell": {"a": 5.272, "b": 7.855, "c": 8.142, "alpha": 63.48, "beta": 89.63, "gamma": 89.53}, "sites": [["Li", "2i", 0.1827, 0.3669, 0.0193], ["Li", "2i", 0.1898, 0.5245, 0.5963], ["Li", "2i", 0.3113, 0.2375, 0.4552], ["Li", "2i", 0.3145, 0.8173, 0.7463], ["As", "2i", 0.1821, 0.945, 0.3235], ["As", "2i", 0.3193, 0.6512, 0.1756], ["O", "2i", 0.1303, 0.052, 0.6528], ["O", "2i", 0.1786, 0.4944, 0.3702], ["O", "2i", 0.1923, 0.6374, 0.9935], ["O", "2i", 0.2459, 0.8821, 0.1443], ["O", "2i", 0.3108, 0.1618, 0.2495], ["O", "2i", 0.3234, 0.7793, 0.5123], ["O", "2i", 0.3682, 0.3776, 0.814]], "relaxed_in": "r²SCAN", "starting_structure": "a calculated one from the Materials Cloud three-dimensional crystals database, as copied in the data set Massive Atomic Diversity"}, "values": {"infrared_active_lines": 36, "strongest_line_cm-1": 409, "its_intensity_km_per_mol": 934, "total_intensity_km_per_mol": 6116, "highest_polar_longitudinal_frequency_cm-1": 956, "lines": [{"frequency_cm-1": 96, "symmetry": "Ag", "relative_intensity": null, "raman_active": true, "kinetic_energy": "O 53%, As 41%"}, {"frequency_cm-1": 103, "symmetry": "Ag", "relative_intensity": null, "raman_active": true, "kinetic_energy": "As 64%, O 33%", "motion": "shifts As₂O₇ groups"}, {"frequency_cm-1": 110, "symmetry": "Ag", "relative_intensity": null, "raman_active": true, "kinetic_energy": "O 57%, As 38%"}, {"frequency_cm-1": 111, "symmetry": "Au", "relative_intensity": 0, "raman_active": false, "kinetic_energy": "As 51%, O 43%", "motion": "turns As₂O₇ groups"}, {"frequency_cm-1": 126, "symmetry": "Ag", "relative_intensity": null, "raman_active": true, "kinetic_energy": "As 55%, O 40%"}, {"frequency_cm-1": 131, "symmetry": "Ag", "relative_intensity": null, "raman_active": true, "kinetic_energy": "As 56%, O 38%"}, {"frequency_cm-1": 136, "symmetry": "Ag", "relative_intensity": null, "raman_active": true, "kinetic_energy": "O 66%, As 31%"}, {"frequency_cm-1": 136, "symmetry": "Au", "relative_intensity": 1, "raman_active": false, "kinetic_energy": "O 94%", "motion": "bends As₂O₇ groups"}, {"frequency_cm-1": 155, "symmetry": "Au", "relative_intensity": 0, "raman_active": false, "kinetic_energy": "As 57%, O 38%", "motion": "turns As₂O₇ groups"}, {"frequency_cm-1": 177, "symmetry": "Au", "relative_intensity": 0, "raman_active": false, "kinetic_energy": "O 55%, As 36%", "motion": "bends As₂O₇ groups"}, {"frequency_cm-1": 190, "symmetry": "Ag", "relative_intensity": null, "raman_active": true, "kinetic_energy": "O 69%, Li 28%", "motion": "bends As₂O₇ groups"}, {"frequency_cm-1": 207, "symmetry": "Au", "relative_intensity": 0, "raman_active": false, "kinetic_energy": "O 74%, Li 23%"}, {"frequency_cm-1": 217, "symmetry": "Ag", "relative_intensity": null, "raman_active": true, "kinetic_energy": "O 49%, As 44%", "motion": "bends As₂O₇ groups"}, {"frequency_cm-1": 238, "symmetry": "Au", "relative_intensity": 0, "raman_active": false, "kinetic_energy": "O 66%, Li 27%", "motion": "bends As₂O₇ groups"}, {"frequency_cm-1": 242, "symmetry": "Ag", "relative_intensity": null, "raman_active": true, "kinetic_energy": "O 80%, Li 17%"}, {"frequency_cm-1": 254, "symmetry": "Ag", "relative_intensity": null, "raman_active": true, "kinetic_energy": "O 73%, As 21%", "motion": "bends As₂O₇ groups"}, {"frequency_cm-1": 263, "symmetry": "Au", "relative_intensity": 1, "raman_active": false, "kinetic_energy": "O 86%", "motion": "bends As₂O₇ groups"}, {"frequency_cm-1": 274, "symmetry": "Ag", "relative_intensity": null, "raman_active": true, "kinetic_energy": "O 66%, Li 24%", "motion": "bends As₂O₇ groups"}, {"frequency_cm-1": 280, "symmetry": "Au", "relative_intensity": 7, "raman_active": false, "kinetic_energy": "O 74%, As 15%", "motion": "bends As₂O₇ groups"}, {"frequency_cm-1": 285, "symmetry": "Au", "relative_intensity": 22, "raman_active": false, "kinetic_energy": "O 81%", "motion": "bends As₂O₇ groups"}, {"frequency_cm-1": 292, "symmetry": "Ag", "relative_intensity": null, "raman_active": true, "kinetic_energy": "O 78%, Li 15%", "motion": "bends As₂O₇ groups"}, {"frequency_cm-1": 303, "symmetry": "Au", "relative_intensity": 1, "raman_active": false, "kinetic_energy": "O 52%, Li 31%, As 17%", "motion": "bends As₂O₇ groups"}, {"frequency_cm-1": 309, "symmetry": "Ag", "relative_intensity": null, "raman_active": true, "kinetic_energy": "O 49%, Li 49%"}, {"frequency_cm-1": 318, "symmetry": "Au", "relative_intensity": 8, "raman_active": false, "kinetic_energy": "O 55%, Li 34%", "motion": "bends As₂O₇ groups"}, {"frequency_cm-1": 328, "symmetry": "Au", "relative_intensity": 7, "raman_active": false, "kinetic_energy": "Li 69%, O 30%"}, {"frequency_cm-1": 329, "symmetry": "Ag", "relative_intensity": null, "raman_active": true, "kinetic_energy": "O 61%, Li 27%", "motion": "bends As₂O₇ groups"}, {"frequency_cm-1": 334, "symmetry": "Ag", "relative_intensity": null, "raman_active": true, "kinetic_energy": "Li 61%, O 36%"}, {"frequency_cm-1": 341, "symmetry": "Ag", "relative_intensity": null, "raman_active": true, "kinetic_energy": "Li 58%, O 40%"}, {"frequency_cm-1": 344, "symmetry": "Au", "relative_intensity": 3, "raman_active": false, "kinetic_energy": "O 50%, Li 44%"}, {"frequency_cm-1": 361, "symmetry": "Ag", "relative_intensity": null, "raman_active": true, "kinetic_energy": "Li 58%, O 34%"}, {"frequency_cm-1": 364, "symmetry": "Au", "relative_intensity": 3, "raman_active": false, "kinetic_energy": "O 54%, Li 32%", "motion": "bends As₂O₇ groups"}, {"frequency_cm-1": 372, "symmetry": "Au", "relative_intensity": 6, "raman_active": false, "kinetic_energy": "O 51%, Li 34%, As 16%", "motion": "bends As₂O₇ groups"}, {"frequency_cm-1": 378, "symmetry": "Au", "relative_intensity": 10, "raman_active": false, "kinetic_energy": "Li 47%, O 46%"}, {"frequency_cm-1": 383, "symmetry": "Ag", "relative_intensity": null, "raman_active": true, "kinetic_energy": "Li 50%, O 41%"}, {"frequency_cm-1": 389, "symmetry": "Ag", "relative_intensity": null, "raman_active": true, "kinetic_energy": "O 50%, Li 42%"}, {"frequency_cm-1": 397, "symmetry": "Ag", "relative_intensity": null, "raman_active": true, "kinetic_energy": "O 67%, Li 26%", "motion": "bends As₂O₇ groups"}, {"frequency_cm-1": 398, "symmetry": "Ag", "relative_intensity": null, "raman_active": true, "kinetic_energy": "O 53%, Li 34%", "motion": "bends As₂O₇ groups"}, {"frequency_cm-1": 399, "symmetry": "Au", "relative_intensity": 1, "raman_active": false, "kinetic_energy": "O 58%, Li 31%", "motion": "bends As₂O₇ groups"}, {"frequency_cm-1": 403, "symmetry": "Ag", "relative_intensity": null, "raman_active": true, "kinetic_energy": "Li 51%, O 45%"}, {"frequency_cm-1": 406, "symmetry": "Au", "relative_intensity": 5, "raman_active": false, "kinetic_energy": "O 45%, Li 42%"}, {"frequency_cm-1": 409, "symmetry": "Au", "relative_intensity": 100, "raman_active": false, "kinetic_energy": "Li 60%, O 36%"}, {"frequency_cm-1": 422, "symmetry": "Ag", "relative_intensity": null, "raman_active": true, "kinetic_energy": "Li 64%, O 28%"}, {"frequency_cm-1": 433, "symmetry": "Au", "relative_intensity": 15, "raman_active": false, "kinetic_energy": "Li 70%, O 26%"}, {"frequency_cm-1": 438, "symmetry": "Au", "relative_intensity": 52, "raman_active": false, "kinetic_energy": "Li 67%, O 32%"}, {"frequency_cm-1": 448, "symmetry": "Ag", "relative_intensity": null, "raman_active": true, "kinetic_energy": "O 51%, Li 44%"}, {"frequency_cm-1": 457, "symmetry": "Ag", "relative_intensity": null, "raman_active": true, "kinetic_energy": "Li 88%"}, {"frequency_cm-1": 462, "symmetry": "Au", "relative_intensity": 8, "raman_active": false, "kinetic_energy": "Li 73%, O 18%"}, {"frequency_cm-1": 474, "symmetry": "Au", "relative_intensity": 45, "raman_active": false, "kinetic_energy": "Li 78%, O 16%"}, {"frequency_cm-1": 476, "symmetry": "Ag", "relative_intensity": null, "raman_active": true, "kinetic_energy": "Li 66%, O 32%"}, {"frequency_cm-1": 480, "symmetry": "Au", "relative_intensity": 26, "raman_active": false, "kinetic_energy": "Li 68%, O 30%"}, {"frequency_cm-1": 499, "symmetry": "Au", "relative_intensity": 2, "raman_active": false, "kinetic_energy": "Li 61%, O 31%"}, {"frequency_cm-1": 506, "symmetry": "Ag", "relative_intensity": null, "raman_active": true, "kinetic_energy": "Li 70%, O 26%"}, {"frequency_cm-1": 510, "symmetry": "Au", "relative_intensity": 10, "raman_active": false, "kinetic_energy": "Li 74%, O 25%"}, {"frequency_cm-1": 516, "symmetry": "Ag", "relative_intensity": null, "raman_active": true, "kinetic_energy": "Li 71%, O 25%"}, {"frequency_cm-1": 540, "symmetry": "Ag", "relative_intensity": null, "raman_active": true, "kinetic_energy": "Li 57%, O 36%"}, {"frequency_cm-1": 545, "symmetry": "Au", "relative_intensity": 42, "raman_active": false, "kinetic_energy": "Li 64%, O 35%"}, {"frequency_cm-1": 554, "symmetry": "Ag", "relative_intensity": null, "raman_active": true, "kinetic_energy": "Li 75%, O 23%"}, {"frequency_cm-1": 563, "symmetry": "Au", "relative_intensity": 9, "raman_active": false, "kinetic_energy": "O 59%, Li 29%"}, {"frequency_cm-1": 570, "symmetry": "Ag", "relative_intensity": null, "raman_active": true, "kinetic_energy": "Li 43%, O 42%, As 15%"}, {"frequency_cm-1": 573, "symmetry": "Au", "relative_intensity": 0, "raman_active": false, "kinetic_energy": "Li 57%, O 34%"}, {"frequency_cm-1": 596, "symmetry": "Ag", "relative_intensity": null, "raman_active": true, "kinetic_energy": "O 54%, Li 37%"}, {"frequency_cm-1": 774, "symmetry": "Au", "relative_intensity": 77, "raman_active": false, "kinetic_energy": "O 89%", "motion": "stretches As–O"}, {"frequency_cm-1": 777, "symmetry": "Ag", "relative_intensity": null, "raman_active": true, "kinetic_energy": "O 87%", "motion": "stretches As–O"}, {"frequency_cm-1": 831, "symmetry": "Au", "relative_intensity": 68, "raman_active": false, "kinetic_energy": "O 80%, As 20%", "motion": "stretches As–O antisymmetrically"}, {"frequency_cm-1": 834, "symmetry": "Ag", "relative_intensity": null, "raman_active": true, "kinetic_energy": "O 80%, As 20%", "motion": "stretches As–O antisymmetrically"}, {"frequency_cm-1": 841, "symmetry": "Au", "relative_intensity": 29, "raman_active": false, "kinetic_energy": "O 91%", "motion": "stretches As–O"}, {"frequency_cm-1": 852, "symmetry": "Ag", "relative_intensity": null, "raman_active": true, "kinetic_energy": "O 89%", "motion": "stretches As–O"}, {"frequency_cm-1": 853, "symmetry": "Au", "relative_intensity": 4, "raman_active": false, "kinetic_energy": "O 88%", "motion": "stretches As–O"}, {"frequency_cm-1": 856, "symmetry": "Ag", "relative_intensity": null, "raman_active": true, "kinetic_energy": "O 92%", "motion": "stretches As–O"}, {"frequency_cm-1": 874, "symmetry": "Au", "relative_intensity": 25, "raman_active": false, "kinetic_energy": "O 80%, As 19%", "motion": "stretches As–O antisymmetrically"}, {"frequency_cm-1": 874, "symmetry": "Ag", "relative_intensity": null, "raman_active": true, "kinetic_energy": "O 78%, As 21%", "motion": "stretches As–O antisymmetrically"}, {"frequency_cm-1": 885, "symmetry": "Ag", "relative_intensity": null, "raman_active": true, "kinetic_energy": "O 84%, As 16%", "motion": "stretches As–O antisymmetrically"}, {"frequency_cm-1": 887, "symmetry": "Ag", "relative_intensity": null, "raman_active": true, "kinetic_energy": "O 84%, As 16%", "motion": "stretches As–O"}, {"frequency_cm-1": 887, "symmetry": "Au", "relative_intensity": 65, "raman_active": false, "kinetic_energy": "O 84%, As 16%", "motion": "stretches As–O antisymmetrically"}, {"frequency_cm-1": 899, "symmetry": "Au", "relative_intensity": 0, "raman_active": false, "kinetic_energy": "O 82%, As 17%", "motion": "stretches As–O"}]}, "ground_state": {"method": "r²SCAN", "program": "dft", "energy_above_hull_meV_per_atom": 8, "magnetic_order": "none"}, "notes_on_the_results": {"notes": ["The Born charges, as means over directions and each element's atoms, are 1.06 for Li, 3.25 for As and −1.53 for O. A line's dipole needn't follow from the mean Born charges, since their principal values run from −3.06 to −0.83 for O."]}, "run_times": {"this_property": ["r²SCAN DFPT Γ-point phonons, permittivity and Born charges with their ground state (26 atoms, 36 k-points, further k-points of its own for the field's response): 6 s on one H100 GPU."]}}